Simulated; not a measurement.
{"subject": "A step of wet etching: the Ge–Ge bond of Ge(OH)–Ge at a corner of a ten-atom cage cut from germanium and capped with H, as on a (111) face, attacked in water by peracetic acid, as an oxidant, with 3 further water molecules", "context": "The cluster is a free molecule that stands for one site of germanium, with no lattice to hold it. The etchant is met in mixtures of HF, H₂O₂ and acetic acid. Clusters and etchants are crossed systematically, so this needn't be a workable etch, and one step's rate isn't a film's etch rate.", "cluster_smiles": "[OH][Ge:1]12[GeH2][GeH]3[GeH2][GeH]([GeH2][GeH]([GeH2]3)[GeH2:2]1)[GeH2]2", "etchant_smiles": "[OH:3][O:4]C(C)=O", "numbered_atoms": "1 is the centre, 2 leaves it, and 3 or an atom like it attacks, and parts from 4. Protons on N, O, S and halogens are free to move, so the names are of the starting forms.", "total_charge": 0, "method": {"search": "A learned potential (OrbMol-v2), with a correction for the solvent that we fitted to DFT, searched at random for the complexes, intermediates and saddles, with protons passing directly or by way of the other molecules. It kept only paths on which the named etchant breaks the named bond, though a water may bind the centre too, and which leave the cluster's other bonds whole. So an attack by another of the molecules, on another bond or on a capping group may be faster. Most of that search ran on a quicker network that we taught to copy the potential, which then refined the lowest. A further search sought only a 1,2-shift, in which the oxidant's O binds one end of the bond, and the other end moves on to it as the oxidant splits. All structures are closed shells, so no path by way of radicals, or of the solid's own electrons and holes, was searched.", "structures_and_vibrations": "B3LYP-D4 in PySCF, in a C-PCM continuum of water with SMD's radii (but at least 2 Å for metals), then converged the lowest candidates, followed each saddle downhill to both its ends by relaxations in short steps, and gave the vibrations, by differences of its forces. Its basis is def2-SVP on H to F, and def2-TZVP on heavier atoms without the main groups' f functions, with diffuse functions on N, chalcogens and halogens. Every structure, vibration and energy here is from DFT or beyond. ", "energies": "Final energies are single points by PySCF, in the def2-TZVPD basis with density fitting, in SMD's continuum of water at 25 °C, with SMD18's radii for Br and I and at least 2 Å for each metal. Elements past Kr have def2's scalar-relativistic core potentials, and there is no other relativity, no spin–orbit coupling and no counterpoise correction. The second continuum is C-PCM, with 1.2 times the van der Waals radii (1.32 Å for H, and at least 2.4 Å for metals) and no surface tensions. The values in a vacuum are on the same structures. There most ions with two or more negative charges don't bind their last electrons, which only the basis holds in.", "charges_and_bond_orders": "Charges, Wiberg's bond orders (both in intrinsic atomic orbitals) and frontier levels are ωB97M-V's in SMD. Atoms are numbered by their lines in that point's own structure, and angles are in degrees.", "free_energies": "A free energy adds to each method's energy the zero-point and thermal terms of a rigid rotor and harmonic oscillator, with Grimme's free-rotor entropy for soft modes, at 1 mol/L. Each state is the lowest arrangement that was found for it, with no symmetry number or entropy of conformers, so values are for one bond. Changes of conformer and of hydrogen bonds, the moves of protons away from an intermediate's centre or within the reactants' and products' complexes, and a metal's uptake of water are all taken to be fast.", "barriers_and_rates": "The barrier is the largest rise in free energy along the path, from the separate reactants, their complex, or any intermediate that is reached before that rise's top. B3LYP-D4, with estimated thermal terms, judges which minima off the path are so reached. But where such a minimum seemed deep enough to raise the barrier, and its way in lay within about 30 kJ/mol of that top, ωB97M-V at 25 °C settles it for all methods. Every method's barrier is along the path that is lowest by ωB97M-V, which needn't be its own lowest. Rates are Eyring's, with no tunnelling or recrossing. The continuum is that of pure water at 25 °C at every temperature, which is a rough stand-in for a hot or concentrated bath, and its own entropy is counted in the energy. Bringing molecules together costs a gas's entropy here, so a barrier from the separate reactants probably grows too fast with temperature, by roughly 15 kJ/mol in 100 K, and these rates give no reliable activation energy."}, "known_errors": "These calculations missed their check against measurements, in every method. On 31 measured rates of molecules in water, ωB97M-V's barriers are 13 kJ/mol (17%) off on average, which is over a hundredfold in rate. It orders 49 of 53 clearly different pairs of molecules' rates rightly, but its differences are about as far off as the measured ones are large. Against 19 etch rates of Si, Ge and their compounds, each taken as one site's barrier, it's 27 kJ/mol (30%) off, and orders only 16 of 21 clear pairs rightly, so it doesn't predict selectivities. Its 22 activation energies are 30 kJ/mol (51%) too low on average. No molecule tested an oxidation, fluoride's attack on Si, or any bond of Si or Ge but Si–O, and nothing tested HfO₂, ZrO₂, a low-k film or any III–V compound but AlN. For bonds of Ge, ωB97M-V rightly makes SiGe slower than Si in TMAH, but with a barrier 40 kJ/mol (46%) too high. That of Ge in H₂O₂ is 57 (83%) too high, which wrongly makes it slower than Si there, though it really etches far faster. In our oxidations by peroxides, ωB97M-V is on average 14 kJ/mol (about 12% of the barrier) above CCSD(T) at 100 highest saddles whose O–O is over 1.7 Å, by up to 49, but on average level with it at 292 shorter ones. So a barrier with a long O–O is probably too high, and its choice between two mechanisms with unlike O–O lengths is unreliable. The products' complex is the lowest oxidised form that was found, which may lie further steps beyond the last saddle. In our own tests, three new searches in place of the one, with an earlier and less thorough way of following them up, moved 102 barriers by 4 kJ/mol (6%) on average, 13 of them by over 10, and by at most 26. Converging and vibrating the structures again in a triple-zeta basis on every atom moved 21 smaller cases' barriers by 1.2 kJ/mol (1.4%) on average, and by at most 4. The forces leave out the grid's response. Adding it, on a finer grid, moved 34 structures' free energies by 0.3 kJ/mol on average (0.4% of a typical barrier), and by at most 3.", "separate_reactants": {"about": "The zero of every level is the cluster alone at 1 mol/L, and the etchant together with its waters at 1 mol/L, each in the continuum.", "cluster": {"centre": "Ge2", "centre's_charge": 0.48, "centre's_neighbours": [{"atoms": "Ge2–Ge10", "group": "GeH₂(Ge), which leaves", "length_ang": 2.448, "bond_order": 0.95, "charge": 0.14}, {"atoms": "Ge2–O1", "group": "OH", "length_ang": 1.857, "bond_order": 0.73, "charge": -0.88, "hydrogen_bonds_accepted": 0, "angle_from_the_leaving_atom": 110}, {"atoms": "Ge2–Ge3", "group": "GeH₂(Ge)", "length_ang": 2.441, "bond_order": 0.97, "charge": 0.16, "angle_from_the_leaving_atom": 111}, {"atoms": "Ge2–Ge11", "group": "GeH₂(Ge)", "length_ang": 2.448, "bond_order": 0.95, "charge": 0.14, "angle_from_the_leaving_atom": 110}], "highest_filled_eV": -8.569, "lowest_empty_eV": 0.676}, "etchant_with_its_waters": {"molecules": "C₂H₄O₃ + 3 H₂O", "highest_filled_eV": -11.032}}, "mechanism": "oxidation in one step", "lowest_path_found": [{"point": "the reactants' complex", "molecules": "Ge₁₀H₁₆O + C₂H₄O₃ + 3 H₂O", "free_energy_at_25_C_kJ_per_mol": {"ωB97M-V": 13.1, "PBE0-D3(BJ)": 10.0, "r²SCAN-D4": 14.0, "LC-ωPBE-D3(BJ)": 10.1, "ωB97M-V in C-PCM": 29.5}, "energy_without_thermal_terms_by_ωB97M-V_kJ_per_mol": -48.7, "centre": "Ge2", "centre's_charge": 0.44, "centre's_neighbours": [{"atoms": "Ge2–Ge10", "group": "GeH₂(Ge), which leaves", "length_ang": 2.441, "bond_order": 0.97, "charge": 0.17}, {"atoms": "Ge2–O1", "group": "OH", "length_ang": 1.872, "bond_order": 0.69, "charge": -0.78, "hydrogen_bonds_accepted": 2, "angle_from_the_leaving_atom": 108}, {"atoms": "Ge2–Ge3", "group": "GeH₂(Ge)", "length_ang": 2.447, "bond_order": 0.96, "charge": 0.15, "angle_from_the_leaving_atom": 113}, {"atoms": "Ge2–Ge11", "group": "GeH₂(Ge)", "length_ang": 2.449, "bond_order": 0.95, "charge": 0.15, "angle_from_the_leaving_atom": 111}]}, {"point": "saddle 1", "what": "Between the two ends of its descents, Ge2–O12 forms, Ge10–O12 forms, Ge2–Ge10 breaks, O12–O13 breaks and H20 moves from O1 to O16.", "unstable_mode_per_cm": "490i", "that_mode_mostly_changes": ["O12–O13", "Ge10–O12", "Ge2–O12"], "free_energy_at_25_C_kJ_per_mol": {"ωB97M-V": 120.8, "PBE0-D3(BJ)": 105.4, "r²SCAN-D4": 77.0, "LC-ωPBE-D3(BJ)": 144.2, "ωB97M-V in C-PCM": 127.1}, "energy_without_thermal_terms_by_ωB97M-V_kJ_per_mol": 60.4, "centre": "Ge2", "centre's_charge": 0.58, "centre's_neighbours": [{"atoms": "Ge2–Ge10", "group": "GeH₂(Ge), which leaves", "length_ang": 2.544, "bond_order": 0.76, "charge": 0.19}, {"atoms": "Ge2–O1", "group": "OH₂", "length_ang": 1.972, "bond_order": 0.52, "charge": -0.68, "hydrogen_bonds_accepted": 0, "angle_from_the_leaving_atom": 123}, {"atoms": "Ge2–Ge3", "group": "GeH₂(Ge)", "length_ang": 2.517, "bond_order": 0.85, "charge": 0.08, "angle_from_the_leaving_atom": 97}, {"atoms": "Ge2–Ge11", "group": "GeH₂(Ge)", "length_ang": 2.446, "bond_order": 0.95, "charge": 0.16, "angle_from_the_leaving_atom": 125}, {"atoms": "Ge2–O12", "group": "O(O)", "length_ang": 2.067, "bond_order": 0.4, "charge": -0.52, "hydrogen_bonds_accepted": 1, "angle_from_the_leaving_atom": 68}], "other_changing_bonds": [{"atoms": "Ge10–O12", "length_ang": 2.616, "bond_order": 0.16}, {"atoms": "O12–O13", "length_ang": 1.657, "bond_order": 0.72}, {"atoms": "O16–H20", "length_ang": 1.566, "bond_order": 0.15}]}, {"point": "the products' complex", "molecules": "Ge₁₀H₁₆O₂ + C₂H₄O₂ + 3 H₂O", "free_energy_at_25_C_kJ_per_mol": {"ωB97M-V": -349.5, "PBE0-D3(BJ)": -334.5, "r²SCAN-D4": -336.7, "LC-ωPBE-D3(BJ)": -351.0, "ωB97M-V in C-PCM": -320.9}, "energy_without_thermal_terms_by_ωB97M-V_kJ_per_mol": -410.4, "centre": "Ge2", "centre's_charge": 0.89, "centre's_neighbours": [{"atoms": "Ge2–Ge10", "group": "GeH₂(Ge)(O), which leaves", "length_ang": 3.328, "bond_order": 0, "charge": 0.69}, {"atoms": "Ge2–O1", "group": "OH", "length_ang": 1.845, "bond_order": 0.71, "charge": -0.81, "hydrogen_bonds_accepted": 2}, {"atoms": "Ge2–Ge3", "group": "GeH₂(Ge)", "length_ang": 2.442, "bond_order": 0.93, "charge": 0.14}, {"atoms": "Ge2–Ge11", "group": "GeH₂(Ge)", "length_ang": 2.448, "bond_order": 0.94, "charge": 0.15}, {"atoms": "Ge2–O12", "group": "O(Ge)", "length_ang": 1.827, "bond_order": 0.72, "charge": -0.88, "hydrogen_bonds_accepted": 1}]}], "barrier": {"at_25_C_kJ_per_mol": {"ωB97M-V": 120.8, "PBE0-D3(BJ)": 105.4, "r²SCAN-D4": 77.0, "LC-ωPBE-D3(BJ)": 144.2, "ωB97M-V in C-PCM": 127.1}, "range_over_the_methods_kJ_per_mol": 67.2, "that_range_as_percent_of_ωB97M-V's_barrier": 56, "by_ωB97M-V_it_runs": "from the separate reactants to saddle 1", "its_parts_by_ωB97M-V_kJ_per_mol": {"energy_in_a_vacuum": 43.4, "the_continuum": 17.0, "zero_point_energy": 1.7, "thermal_enthalpy": 0.2, "minus_T_times_entropy": 58.6}, "the_same_rise_by_the_structures'_B3LYP-D4_kJ_per_mol": 96.3}, "rates": [{"celsius": 25, "barrier_by_ωB97M-V_kJ_per_mol": 120.8, "log10_of_the_rate_per_second_with_1_mol_per_L_of_etchant": {"ωB97M-V": -8.4, "PBE0-D3(BJ)": -5.7, "r²SCAN-D4": -0.7, "LC-ωPBE-D3(BJ)": -12.5, "ωB97M-V in C-PCM": -9.5}, "log10_of_the_dilute_rate_constant_from_the_separate_reactants_by_ωB97M-V_L_per_mol_s": -8.4}, {"celsius": 80, "barrier_by_ωB97M-V_kJ_per_mol": 132.2, "log10_of_the_rate_per_second_with_1_mol_per_L_of_etchant": {"ωB97M-V": -6.7, "PBE0-D3(BJ)": -4.4, "r²SCAN-D4": -0.2, "LC-ωPBE-D3(BJ)": -10.1, "ωB97M-V in C-PCM": -7.6}}], "rival_saddles": [{"between_the_same_states_as": "saddle 1", "point": "saddle 2", "what": "Between the two ends of its descents, Ge2–O12 forms, Ge10–O12 forms, Ge2–Ge10 breaks and O12–O13 breaks.", "unstable_mode_per_cm": "511i", "that_mode_mostly_changes": ["O12–O13", "Ge10–O12", "Ge2–O12"], "free_energy_at_25_C_kJ_per_mol": {"ωB97M-V": 130.9, "PBE0-D3(BJ)": 109.3, "r²SCAN-D4": 68.0, "LC-ωPBE-D3(BJ)": 156.6, "ωB97M-V in C-PCM": 152.5}, "energy_without_thermal_terms_by_ωB97M-V_kJ_per_mol": 72.6, "centre": "Ge2", "centre's_charge": 0.53, "centre's_neighbours": [{"atoms": "Ge2–Ge10", "group": "GeH₂(Ge), which leaves", "length_ang": 2.576, "bond_order": 0.74, "charge": 0.18}, {"atoms": "Ge2–O1", "group": "OH", "length_ang": 1.839, "bond_order": 0.73, "charge": -0.84, "hydrogen_bonds_accepted": 1, "angle_from_the_leaving_atom": 117}, {"atoms": "Ge2–Ge3", "group": "GeH₂(Ge)", "length_ang": 2.485, "bond_order": 0.89, "charge": 0.14, "angle_from_the_leaving_atom": 96}, {"atoms": "Ge2–Ge11", "group": "GeH₂(Ge)", "length_ang": 2.444, "bond_order": 0.94, "charge": 0.16, "angle_from_the_leaving_atom": 119}, {"atoms": "Ge2–O12", "group": "OH(O)", "length_ang": 2.39, "bond_order": 0.21, "charge": -0.4, "hydrogen_bonds_accepted": 1, "angle_from_the_leaving_atom": 66}], "other_changing_bonds": [{"atoms": "Ge10–O12", "length_ang": 2.711, "bond_order": 0.14}, {"atoms": "O12–O13", "length_ang": 1.755, "bond_order": 0.66}]}], "net_reaction": {"about": "That bond's reaction with the neutral reagent, between separate molecules in the continuum with no explicit water, each at 1 mol/L but for water, which is pure. The path's own products may differ from these, as by taking up water. Against eight measured equilibria, ωB97M-V's net reactions are 28 kJ/mol (109%) too favourable for the four in which HF replaces a borate's OH, and 6 (47%) off on average for the rest.", "smiles": "CC(=O)OO + [OH][Ge]12[GeH2][GeH]3[GeH2][GeH]([GeH2][GeH]([GeH2]3)[GeH2]1)[GeH2]2 >> CC(=O)O + [OH][Ge]12[O][GeH2][GeH]3[GeH2][GeH]([GeH2][GeH]([GeH2]3)[GeH2]1)[GeH2]2", "free_energy_at_25_C_kJ_per_mol": {"ωB97M-V": -356.4, "PBE0-D3(BJ)": -336.7, "r²SCAN-D4": -341.8, "LC-ωPBE-D3(BJ)": -354.4, "ωB97M-V in C-PCM": -347.7}, "energy_without_thermal_terms_by_ωB97M-V_kJ_per_mol": -361.2}, "starts_in_the_search": 13167, "doubts": ["Some of these results are doubtful; see the notes after them."], "series": ["M(OH)–M′ in a ten-atom cage, as on a (111) face, in which what changes is the elements", "Ge(OH)–Ge at a corner of a ten-atom cage cut from germanium and capped with H, as on a (111) face with each etchant"], "structures_ang": {"the separate cluster": ["O -2.367 -2.558 2.099", "Ge -1.317 -1.378 1.122", "Ge 0.951 -1.684 1.972", "Ge 2.420 -0.168 0.742", "Ge 2.330 -0.697 -1.639", "Ge 0.052 -0.423 -2.472", "Ge -0.673 1.880 -2.111", "Ge -0.597 2.421 0.269", "Ge 1.684 2.134 1.089", "Ge -2.085 0.917 1.492", "Ge -1.434 -1.937 -1.259", "H -3.295 -2.496 1.823", "H 1.393 -3.155 1.782", "H 0.992 -1.381 3.489", "H 3.874 -0.337 1.261", "H 3.290 0.237 -2.418", "H 2.818 -2.147 -1.884", "H 0.004 -0.757 -3.987", "H 0.247 2.848 -2.898", "H -2.108 2.081 -2.660", "H -1.051 3.889 0.486", "H 1.761 2.498 2.593", "H 2.635 3.103 0.343", "H -2.073 1.244 3.006", "H -3.546 1.074 1.003", "H -1.014 -3.411 -1.478", "H -2.891 -1.798 -1.764"], "the reactants' complex": ["O -1.532 -1.549 -0.745", "Ge -0.298 -0.413 0.088", "Ge 0.980 0.769 -1.632", "Ge 2.566 2.230 -0.485", "Ge 4.102 0.863 0.831", "Ge 2.858 -0.419 2.495", "Ge 1.677 1.117 3.980", "Ge 0.128 2.493 2.689", "Ge 1.349 3.750 0.988", "Ge -1.528 1.088 1.570", "Ge 1.218 -1.841 1.377", "O -3.855 -0.769 -1.514", "O -3.702 0.652 -1.480", "C -3.032 1.155 -2.547", "C -2.879 2.639 -2.403", "O -2.604 0.469 -3.449", "O -0.250 -2.713 -2.826", "O -1.715 -3.968 0.539", "O 0.097 -4.957 -1.288", "H -1.104 -1.946 -1.552", "H 1.730 -0.269 -2.505", "H 0.058 1.579 -2.567", "H 3.361 3.048 -1.538", "H 4.894 -0.091 -0.097", "H 5.142 1.769 1.537", "H 3.835 -1.300 3.319", "H 0.905 0.326 5.066", "H 2.689 2.026 4.721", "H -0.611 3.479 3.633", "H 2.339 4.731 1.664", "H 0.360 4.610 0.160", "H -2.518 1.969 0.779", "H -2.346 0.255 2.585", "H 0.418 -2.663 2.419", "H 1.911 -2.853 0.433", "H 0.592 -2.234 -2.884", "H -1.887 2.829 -1.963", "H -2.914 3.103 -3.398", "H -3.645 3.067 -1.744", "H -2.940 -1.090 -1.183", "H -0.040 -3.557 -2.352", "H -1.283 -3.864 1.401", "H -1.710 -3.058 0.149", "H -0.259 -5.769 -1.680", "H -0.557 -4.697 -0.592"], "saddle 1": ["O -0.935 1.181 1.888", "Ge -0.247 0.450 0.190", "Ge 1.454 2.297 0.014", "Ge 2.472 2.387 -2.209", "Ge 0.762 2.574 -3.940", "Ge -0.844 0.752 -3.702", "Ge 0.270 -1.418 -3.809", "Ge 2.140 -1.542 -2.245", "Ge 3.684 0.310 -2.615", "Ge 1.395 -1.490 0.094", "Ge -1.914 0.977 -1.521", "O -1.127 -1.327 0.770", "O -2.707 -1.772 1.001", "C -3.344 -1.183 1.970", "C -4.755 -1.688 2.150", "O -2.879 -0.297 2.698", "O 0.911 1.555 3.653", "O -0.365 -2.287 3.230", "O 1.905 -0.942 3.895", "H -1.650 0.571 2.263", "H 2.581 2.160 1.074", "H 0.759 3.656 0.309", "H 3.442 3.596 -2.301", "H 0.020 3.931 -3.840", "H 1.423 2.526 -5.340", "H -1.921 0.838 -4.816", "H -0.749 -2.545 -3.507", "H 0.798 -1.668 -5.244", "H 2.869 -2.899 -2.445", "H 4.228 0.272 -4.064", "H 4.901 0.176 -1.667", "H 2.560 -0.971 0.980", "H 1.083 -2.924 0.569", "H -3.148 0.057 -1.382", "H -2.385 2.434 -1.298", "H -0.217 1.330 2.600", "H -5.010 -2.476 1.432", "H -5.444 -0.837 2.037", "H -4.853 -2.071 3.178", "H 1.588 2.107 3.229", "H 1.337 0.661 3.761", "H -0.616 -1.934 2.338", "H -1.074 -1.982 3.817", "H 2.505 -1.079 3.144", "H 1.095 -1.466 3.660"], "saddle 2": ["O -2.100 -0.402 1.576", "Ge -0.682 -0.595 0.422", "Ge -0.102 -2.912 1.107", "Ge 1.547 -3.964 -0.346", "Ge 0.822 -3.774 -2.668", "Ge 0.487 -1.427 -3.259", "Ge 2.547 -0.200 -2.812", "Ge 3.193 -0.408 -0.467", "Ge 3.641 -2.763 -0.017", "Ge 1.549 0.477 1.136", "Ge -1.343 -0.513 -1.929", "O -0.752 1.790 0.564", "O -1.763 3.210 0.356", "C -3.000 2.980 0.696", "C -3.867 4.217 0.577", "O -3.451 1.903 1.084", "O -1.193 -0.222 4.116", "O -0.625 2.450 3.422", "O 0.644 2.720 -1.493", "H -2.554 0.458 1.405", "H 0.387 -2.880 2.576", "H -1.447 -3.685 1.092", "H 1.696 -5.458 0.048", "H 1.885 -4.401 -3.603", "H -0.492 -4.566 -2.881", "H 0.132 -1.313 -4.765", "H 3.697 -0.809 -3.654", "H 2.424 1.282 -3.236", "H 4.463 0.450 -0.212", "H 4.161 -2.956 1.427", "H 4.740 -3.274 -0.980", "H 1.682 -0.154 2.542", "H 1.797 1.989 1.289", "H -1.695 0.934 -2.343", "H -2.617 -1.375 -2.095", "H -0.183 2.120 -0.201", "H -4.177 4.506 1.594", "H -3.342 5.054 0.102", "H -4.766 3.954 0.001", "H -1.548 -0.351 3.196", "H -0.370 -0.734 4.132", "H -0.787 1.538 3.751", "H -0.599 2.338 2.454", "H 1.596 2.542 -1.424", "H 0.366 2.226 -2.281"]}, "notes_on_the_results": {"doubts": ["By r²SCAN-D4, saddle 2 is lower than saddle 1, so its own lowest path would cross that one."]}, "run_times": ["search by a learned potential (OrbMol-v2) plus a model of solvation, 3 runs (45 atoms): 453 to 910 s each on 32 vCPUs (AMD EPYC, Intel Xeon).", "convergence of saddles, with the descents to their ends, by B3LYP-D4 in C-PCM water, in PySCF, 4 runs (45 atoms): 11,453 to 22,291 s each on 32 vCPUs (AMD EPYC, Intel Xeon).", "relaxation of the lowest candidates by B3LYP-D4 in C-PCM water, in PySCF, 4 runs (28 to 45 atoms): 1,470 to 7,787 s each on 32 vCPUs (AMD EPYC, Intel Xeon).", "vibrations by B3LYP-D4 in C-PCM water, in PySCF, 34 runs (27 to 45 atoms): 1,517 to 9,747 s each on 32 vCPUs (AMD EPYC, Intel Xeon).", "def2-TZVPD single points in PySCF, in four functionals in SMD water, and in ωB97M-V also in C-PCM and a vacuum, 6 runs (45 atoms): 1,590 to 3,875 s each on 32 vCPUs (AMD EPYC, Intel Xeon).", "search by a learned potential (OrbMol-v2) plus a model of solvation, 4 runs (18 to 28 atoms): 43 to 634 s each on 16 vCPUs (AMD EPYC).", "relaxation of the lowest candidates by B3LYP-D4 in C-PCM water, in PySCF (27 atoms): 428 s on 16 vCPUs (AMD EPYC).", "relaxation of the lowest candidates by B3LYP-D4 in C-PCM water, in PySCF, 3 runs (8 to 18 atoms): 30 to 246 s each on 4 vCPUs (AMD EPYC).", "vibrations by B3LYP-D4 in C-PCM water, in PySCF (18 atoms): 214 s on 16 vCPUs (AMD EPYC).", "search by a learned potential (OrbMol-v2) plus a model of solvation, 2 runs (8 to 9 atoms): 22 to 279 s each on 4 vCPUs (AMD EPYC).", "vibrations by B3LYP-D4 in C-PCM water, in PySCF, 2 runs (8 to 9 atoms): 50 to 58 s each on 4 vCPUs (AMD EPYC).", "def2-TZVPD single points in PySCF, in four functionals in SMD water, and in ωB97M-V also in C-PCM and a vacuum, 2 runs (27 to 28 atoms): 789 to 916 s each on 16 vCPUs (AMD EPYC).", "def2-TZVPD single points in PySCF, in four functionals in SMD water, and in ωB97M-V also in C-PCM and a vacuum, 3 runs (8 to 18 atoms): 44 to 325 s each on 4 vCPUs (AMD EPYC)."]}